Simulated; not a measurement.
{"formula": "Na2InAcF8", "space_group": "P2/m", "property": "orbital make-up of the electronic states", "method": {"name": "r²SCAN, with Löwdin's projections of the states", "program": "our DFT code", "known_error": "In our tests on 61 crystals, our DFT code and VASP agreed within 0.05 eV on a centre and 1 point on a share nine times in ten, but another choice of orbitals often changes a share by 10 to 60% of itself, and typically moves a centre by 0.1 eV, or by 0.3 for an early metal's d and 0.7 for a metal's p."}, "notes": ["Our DFT code projects the states on free atoms' orbitals, made orthogonal by Löwdin's method, and our own script averages over energy, so counts and shares are approximate.", "A shell's centre is the mean energy of the middle 80% of its filled states, over all its element's atoms, and its marks are the means around their 10% and 90% points. Its count includes its share of the bonds, so a formally empty shell has one too.", "What a shell has below the lowest energy that is counted, as in the 2s bands of N, O and F, is left out, so its count can be short.", "Energies are from the valence-band top, and states are counted down to −12 eV, or −17 for In 5s. A shell may have gaps between its marks, so its centre is a mean and needn't be a level. Weight in a distant band can pull a mark far out, and the centre too.", "The shares of the highest filled and the lowest empty state are means over any states that are degenerate with them. Those within 0.3 eV can differ, since a flatter band nearby can outweigh that state.", "The d shell of Ac is wide enough to take in part of the neighbours' states, so its weight in the filled states can be too high.", "The f shell of Ac is empty in the free atom, so its count is mixed in from other states, and its weight in the filled states depends much on the projection.", "These states are calculated without spin–orbit coupling, which would split In 5p.", "The remaining notes are on the crystal's structure and ground state.", "The gap of a halide in r²SCAN is typically 25 to 35% too narrow, by our tests."], "caution": "Some of these results are doubtful; see the notes after them.", "values": {"filled_shells": {"In 5s": {"electrons_per_atom": 0.5, "centre_eV": -4.05, "lower_mark_eV": -4.3, "upper_mark_eV": -3.4}, "In 5p": {"electrons_per_atom": 0.5, "centre_eV": -2.57, "lower_mark_eV": -3.0, "upper_mark_eV": -1.6}, "Ac 6d": {"electrons_per_atom": 0.8, "centre_eV": -2.31, "lower_mark_eV": -3.0, "upper_mark_eV": -1.3}, "Ac 5f": {"electrons_per_atom": 0.4, "centre_eV": -1.74, "lower_mark_eV": -3.2, "upper_mark_eV": -0.7}, "F 2p": {"electrons_per_atom": 5.6, "centre_eV": -1.49, "lower_mark_eV": -2.9, "upper_mark_eV": -0.4}}, "shares_within_0.3_eV_of_the_valence_band_top_percent": {"F 2p": 99, "the rest": 1}, "shares_within_0.3_eV_of_the_conduction_band_bottom_percent": {"In 5s": 39, "F 2p": 13, "Ac 6d": 1, "In 5p": 1, "the rest": 47}, "shares_of_the_highest_filled_state_percent": {"F 2p": 99, "the rest": 1}, "shares_of_the_lowest_empty_state_percent": {"In 5s": 36, "F 2p": 10, "Ac 6d": 2, "the rest": 52}}, "structure": {"cell": {"a": 4.056, "b": 7.709, "c": 5.505, "beta": 92.3}, "sites": [["Na", "2i", 0, 0.2233, 0], ["In", "1g", 0.5, 0, 0.5], ["Ac", "1h", 0.5, 0.5, 0.5], ["F", "2m", 0.062, 0, 0.2795], ["F", "2n", 0.0026, 0.5, 0.7567], ["F", "4o", 0.4497, 0.2217, 0.7342]], "relaxed_in": "r²SCAN", "starting_structure": "a calculated one from the Alexandria database"}, "ground_state": {"method": "r²SCAN", "program": "our DFT code", "energy_above_hull_meV_per_atom": 71, "magnetic_order": "none"}, "notes_on_the_results": {"notes": ["The rest of the states lies in shells that aren't named, such as most elements' outer s, or in no orbital, as between the atoms. At the conduction-band bottom it is so large that the named shells are a poor description. Most metals' empty p shells aren't projected on, so their neighbours' counts and shares take in part of that weight."]}, "run_times": {"this_property": ["Our DFT code, r²SCAN single point with density of states (12 atoms, 120 k-points, 1,120-point k-mesh for the density of states): 39 s on 16 vCPUs (Intel Xeon)."]}}